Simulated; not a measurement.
{"formula": "Tl2SrCu2F7", "space_group": "I4/mmm", "property": "magnetic ground state among collinear orders", "method": {"name": "r²SCAN", "program": "dft", "known_error": "On oxides and halides that come out as metals without a U in our tests, it told rightly whether a magnet has a net moment or is an antiferromagnet in 25 of 44, and gave moments to 32 of 38 that have no magnetic order. Its competing phases and elements may have used any of our builds. Put on one zero, their energies agreed within 0.13 meV per atom in nine of ten, but about one magnetic run in fifty ended in another state."}, "notes": ["The moments are spins alone, and a site's is that within a sphere whose radius is about 0.4 of its atom's shortest bond.", "A label such as F1 counts that element's sites, in the structure's order.", "The values with spin–orbit coupling rest on a further run, with no atom moved and the spins started along c. All the others leave it out.", "Without a U, r²SCAN can turn an insulating oxide or halide with moments into a metal.", "r²SCAN can give a metal moments that are too large, or that the real one lacks, and can choose the wrong order."], "caution": "Some of these results are doubtful; see the notes after them.", "values": {"magnetic_order": "ferromagnetic", "kind_of_order_is_decided_in_this_method": false, "net_moment_μB_per_formula_unit": 1.0, "magnetisation_T": 0.064, "site_moments_μB": {"Cu": 0.42, "F1": 0.06}, "spin_polarisation_at_fermi_level_percent": -100, "whole_band_gap_of_the_insulating_spin_eV": 1.61, "with_spin_orbit": {"sizes_of_spin_moments_μB": {"Cu": 0.42}, "net_spin_moment_μB_per_formula_unit": 0.99}, "without_it_on_the_same_k_points": {"sizes_of_spin_moments_μB": {"Cu": 0.42}, "net_spin_moment_μB_per_formula_unit": 1.0}, "list_of_orders": [{"order": "parallel spins", "energy_meV_per_magnetic_atom": 0}, {"order": "spins opposed in none of the Cu–Cu pairs at 4.07 Å, none at 4.13 Å and all at 7.21 Å", "energy_meV_per_magnetic_atom": 0.5}, {"order": "spins opposed in none of the Cu–Cu pairs at 4.07 Å, half at 4.13 Å and half at 7.21 Å", "energy_meV_per_magnetic_atom": 12.9}, {"order": "spins opposed in none of the Cu–Cu pairs at 4.07 Å, all at 4.13 Å and half at 7.21 Å", "energy_meV_per_magnetic_atom": 14.2}, {"order": "spins opposed in all of the Cu–Cu pairs at 4.07 Å, all at 4.13 Å and half at 7.21 Å", "energy_meV_per_magnetic_atom": 80}]}, "structure": {"cell": {"a": 4.127, "c": 21.338}, "sites": [["Tl", "4e", 0, 0, 0.183], ["Sr", "2a", 0, 0, 0], ["Cu", "4e", 0, 0, 0.4045], ["F", "2b", 0, 0, 0.5], ["F", "4e", 0, 0, 0.3098], ["F", "8g", 0, 0.5, 0.0792]], "relaxed_in": "r²SCAN", "starting_structure": "a calculated one from the Alexandria database"}, "ground_state": {"method": "r²SCAN", "program": "dft", "energy_above_hull_meV_per_atom": 89}, "notes_on_the_results": {"notes": ["By their coarse meshes of k-points, the list's energies can be several meV off.", "The polarisation is averaged over about 0.1 eV, and is negative since it favours the minority spin.", "The magnetic order is undecided, since the lowest states are too close to rank with confidence. One of them has opposed spins and no net moment, and the values are for another. The pairs that F bridges at over 140° are Cu–F–Cu at 4.07 Å (180°) and 4.13 Å (161°).", "This is the lowest state found from nine collinear starts. The list's distances and energies, per Cu, are from rougher runs with fewer k-points, on the structure relaxed from parallel spins. With the full k-points, and relaxed only where that promised a gain, the best other state lies 0.2 meV per Cu higher. The list leaves out further states, from +55 up.", "The Cu ions lie on a symmetry axis and, by a rough count from the net moment, may have their d level partly filled, and no run started from a Jahn–Teller distortion that alternates from ion to ion. So r²SCAN could have missed a gap that needs such a distortion, or an order of the orbitals or charges.", "The ground state's Fermi level lies about 0.4 eV below a gap of about 0.7 eV, with 1 hole between them for every 12 atoms. It is a half-metal, with its gap in the majority spin."]}}